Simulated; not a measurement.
{"fragment": "Al(C2H5)Cl2", "formula": "AlC2H5Cl2", "face": "γ-TiAl(110)", "about": "Part of a network of reactions for the thermal atomic layer deposition of TiAl on itself. The slab was cut from the crystal at rev-vdW-DF2's lattice (a = 2.808, c = 4.064 Å), and is 8.4 Å thick, with its lowest 57% of atoms held and Al outermost. Its indices are those of the usual four-atom cell, whose a is √2 times that one. In rev-vdW-DF2 it had the lowest surface energy, by only 1 to 3%, of 8 endings of 5 low-index faces that aren't polar, each in its smallest cell, at chemical potentials midway between those of the film's equilibria with its two neighbouring solids. In rev-vdW-DF2's tests of this slab with Cl, CO and an adatom, a finer k-mesh than the energies' moved an energy of adsorption by up to 0.02 eV (1.3%), a wider cell (where the site was the same) by 0.02 eV (1.4%), and more held layers by 0.09 eV (6.0%), where the percentages are of those energies' mean size. The film is taken to be this form of the crystal, though it may grow in another, or be amorphous. The clean slab has no moment in rev-vdW-DF2, but r²SCAN+rVV10 has a magnetic state that is 5 meV an atom lower, which isn't used.", "method": "Plane-wave PAW DFT. rev-vdW-DF2 made the structures and vibrations, from starts that learned potentials proposed, and r²SCAN+rVV10, optB88-vdW and RPBE are single points on those structures. optB88-vdW is close kin to rev-vdW-DF2, so their agreement shows little, and RPBE has no dispersion, so it binds large fragments too weakly. A star marks what is adsorbed. Each fragment is alone in its cell on a clean face, where a film that grows is crowded and rough. Energies are electronic, with no zero-point energy unless they say so. The slab is Al48Ti36, with its lowest 48 atoms held, in a cell of 1.37 nm² by 27.5 Å, with a dipole correction. Its k-mesh is 2×2 shifted for structures and 3×3 for energies, which are extrapolated from a Gaussian smearing of 0.2 eV. Each energy had a search for lower electronic states. rev-vdW-DF2's also tested for a magnet, and the other methods have spin only where it found one. Free molecules and solids were relaxed in rev-vdW-DF2 too, in cells and meshes of their own, and each method has one cutoff for them and the slab. Atoms count as bonded within 1.22 times the sum of their covalent radii plus 0.1 Å, and hollows of different stacking aren't told apart. Wavenumbers are with the slab held still, so by the reduced mass the stretch of a bond to one of its atoms is too low, by up to about half where that atom is much the lighter.", "search": "The learned potential PET-MAD relaxed 112 starts, which were made by docking it at random sites. It then tried 96 changes to the lowest. Another learned potential relaxed 144 more starts. DFT relaxed 5 of the proposed structures.", "known_errors": ["Against 9 binding energies of H, O and small molecules on Ru, Rh and Ir, derived from measurements, the mean absolute error was 0.33 eV (29% of the mean size) in rev-vdW-DF2, 0.49 (43%) in r²SCAN+rVV10, 0.33 (29%) in optB88-vdW and 0.29 (25%) in RPBE. In rev-vdW-DF2, all of them were too strong. RPBE's error is mostly that of NH₃ and two alkanes, which it binds too weakly or not at all. In rev-vdW-DF2, 7 differences between them of over 0.2 eV (0.61 on average) were 25% off, and 100% had the right sign. So rev-vdW-DF2 missed our pass mark (0.2 eV and 25%, with differences under 50% off and 85% right in sign). Trends between faces are barely tested. No measured case had a halogen, a precursor or a large ligand, or was on Mo or a compound.", "In all 26 whole reactions that were checked against tabulated enthalpies (of metal halides, carbonyls and RuO₄), all four methods put the way from the gaseous precursor to the film too far uphill, by a mean 1.6 to 1.9 eV a molecule (47% to 57% of the mean size). Their spread doesn't show this error, and how it's shared among the steps is unknown.", "A random 75 early fragments were searched again, about three times as hard and from another seed. In rev-vdW-DF2 that found a state over 0.1 eV lower (3% of a mean formation energy) in 6 of them, by at most 0.8 eV. The larger ones among them had had about 50 to 65 starts on PET-MAD, where later ones have 112."], "first_starts_that_became_something_else_on_PET-MAD": {"Al(C2H5)Cl* + Cl*": 2}, "adsorption_energy_eV": {"reaction": "Al(C2H5)Cl2(g) → Al(C2H5)Cl2*", "rev-vdW-DF2": -1.8, "r²SCAN+rVV10": -1.94, "optB88-vdW": -1.81, "RPBE": -0.96, "range": "0.98 eV, 60% of their mean size (0.14 eV without RPBE)", "signs": "agree"}, "formation_energy_eV": {"reaction": "Al(solid) + 2 CH4(g) + 2 HCl(g) → Al(C2H5)Cl2* + 2.5 H2(g)", "rev-vdW-DF2": -2.56, "r²SCAN+rVV10": -2.6, "optB88-vdW": -2.82, "RPBE": -1.45, "range": "1.37 eV, 58% of their mean size (0.26 eV without RPBE)", "signs": "agree"}, "desorption": {"about": "Whole, by detailed balance with an ideal gas, assuming that every collision sticks with no barrier, on 15 sites a nm². It may react sooner. The adsorbate's atoms vibrate harmonically on a rigid slab, with imaginary modes and those under 50 cm⁻¹ raised to that, which understates the entropy of what is loosely bound.", "°C": [200, 300, 400], "rev-vdW-DF2_zero_point_change_on_adsorbing_eV": -0.0, "free_energy_of_adsorption_at_10_Pa_eV": {"rev-vdW-DF2": [-0.47, -0.2, 0.07], "r²SCAN+rVV10": [-0.6, -0.33, -0.07], "optB88-vdW": [-0.47, -0.2, 0.06], "RPBE": [0.38, 0.65, 0.91]}, "log10_rate_constant_per_s": {"rev-vdW-DF2": [-1.1, 2.1, 4.3], "r²SCAN+rVV10": [-2.6, 0.9, 3.3], "optB88-vdW": [-1.2, 2.0, 4.2], "RPBE": [7.9, 9.5, 10.6], "range": [10.5, 8.6, 7.3], "range_without_RPBE": [1.5, 1.2, 1.0]}}, "in_rev-vdW-DF2": {"bonded": "Al to 4 Al and 1 Ti; Cl to 1 Al (×2)", "bonds_to_the_slab_Å": {"Al1–Ti(s)": [2.82], "Al1–Al(s)": [2.91, 2.91, 3.02, 3.02], "Cl9–Al(s)": [2.35], "Cl10–Al(s)": [2.35]}, "own_bonds_Å": {"Al1–C2": 1.99, "C2–C5": 1.53, "Al1–Cl9": 2.4, "Al1–Cl10": 2.4}, "bader_charge_e": -1.05, "bader_charges_e": {"Al1": 1.4, "C2": -0.64, "C5": 0.03, "Cl9": -0.88, "Cl10": -0.88}, "work_function_eV": {"clean": 4.29, "with_it": 4.66}, "d_band_centre_of_the_bonded_atoms_when_clean_eV": 1.13, "largest_move_of_a_slab_atom_Å": 0.17, "wavenumbers_cm-1": "46 51 57 65 89 121 133 141 181 186 223 264 283 319 561 578 888 930 990 1159 1202 1361 1369 1446 1452 2876 2907 2928 2980 2998", "poses_and_their_eV_above_it_on_the_structures_mesh": [["Al to 4 Al and 1 Ti; Cl to 1 Al (×2)", 0.0], ["Al to 3 Al and 1 Ti; Cl to 1 Al (×2)", 0.29]], "structure_Å": "Al1 0.00 0.00 1.61; C2 0.00 -1.46 2.95; H3 0.87 -2.11 2.73; H4 -0.88 -2.10 2.74; C5 0.01 -1.04 4.42; H6 -0.87 -0.42 4.67; H7 0.90 -0.45 4.67; H8 0.00 -1.91 5.10; Cl9 -1.77 1.36 2.49; Cl10 1.77 1.36 2.48; Ti(s) 0.00 -0.01 -1.21; Al(s) -2.08 -1.44 -0.04; Al(s) 2.08 -1.44 -0.04; Al(s) -2.10 1.40 0.16; Al(s) 2.10 1.40 0.16"}, "run_times": ["a search for a fragment's poses with the learned potential PET-MAD (94 atoms): 584 s on 16 vCPUs (AMD EPYC).", "relaxations with a learned potential, and not DFT (94 atoms): 25 s on one shared H100.", "rev-vdW-DF2 relaxation of a slab, 6 runs (84 to 94 atoms): 24 to 255 s each on 16 vCPUs (AMD EPYC, Intel Xeon).", "rev-vdW-DF2 single point on a slab, with a search for lower electronic states, 3 runs (84 to 94 atoms): 22 to 799 s each on 16 vCPUs (AMD EPYC, Intel Xeon).", "r²SCAN+rVV10 single point on a slab, with a search for lower electronic states, 2 runs (84 to 94 atoms): 122 to 161 s each on 16 vCPUs (AMD EPYC).", "optB88-vdW single point on a slab, with a search for lower electronic states, 2 runs (84 to 94 atoms): 37 to 73 s each on 16 vCPUs (AMD EPYC).", "RPBE single point on a slab, with a search for lower electronic states, 2 runs (84 to 94 atoms): 27 to 143 s each on 16 vCPUs (AMD EPYC, Intel Xeon).", "rev-vdW-DF2 force constants of an adsorbate by finite differences in the DFT code, 2 runs (94 atoms): 562 to 742 s each on 16 vCPUs (AMD EPYC, Intel Xeon)."]}